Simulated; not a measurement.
{"formula": "BaTiSi3O9", "space_group": "P-6c2", "property": "relaxed structure and ground state", "method": {"name": "revPBE", "program": "dft", "in_general": "The crystal is relaxed with density functional theory in a plane-wave PAW code, using revPBE, a GGA functional, with spin. DFT starts from a learned potential's guess (PET-MAD or PET-OMat) where that lies near the starting structure, and from the starting structure too where the guess goes far. A few collinear magnetic orders are tried wherever a moment survives, and the relaxation keeps the starting symmetry unless such an order lowers it. All this is at 0 K, for perfectly ordered crystals, without zero-point energy, spin–orbit coupling, a Hubbard U or long-range dispersion forces."}, "structure": {"cell": {"a": 6.765, "c": 9.936}, "sites": [["Ba", "2a", 0, 0, 0], ["Ti", "2c", "1/3", "2/3", 0], ["Si", "6k", 0.4498, 0.0452, 0.25], ["O", "6k", 0.4126, 0.2713, 0.25], ["O", "12l", 0.0957, 0.4223, 0.1131]], "relaxed_in": "revPBE", "starting_structure": "a measured one from the Crystallography Open Database", "before_relaxation": {"space_group": "P-6c2", "cell": {"a": 6.641, "c": 9.759}, "sites": [["Ba", "2a", 0, 0, 0], ["Ti", "2c", "1/3", "2/3", 0], ["Si", "6k", 0.4484, 0.0439, 0.25], ["O", "6k", 0.4132, 0.2726, 0.25], ["O", "12l", 0.0969, 0.4213, 0.1128]]}}, "values": {"volume_Å3_per_atom": 14.06, "density_g_per_cm3": 3.49, "formation_energy_eV_per_atom": -2.788, "band_gap_eV": 3.07, "least_direct_gap_eV": 3.09, "magnetic_order": "none"}, "measured": ["Measured at an unlisted temperature: a = 6.641 Å and c = 9.759 Å (Fischer, Zeitschrift für Kristallographie 129, 222, 1969; COD 9008168). The relaxed volume is 5.7% larger. In the measured cell, the relaxed fractional coordinates put every atom within 0.02 Å of its measured place."], "notes_on_the_results": {"notes": ["Relaxed BaTiSi₃O₉: space group P-6c2, 28 atoms in the primitive cell, 14.06 Å³ per atom, 3.49 g/cm³", "Neighbours: Ba has 12 O (6 at 2.83 and 6 at 3.49 Å). Ti has 6 O at 1.98 Å [TiO₆ octahedron]. Si has 4 O (2 at 1.63, 1 at 1.66 and 1 at 1.67 Å) [SiO₄ tetrahedron, angles 106 to 113°]. O1 has 2 Si at 1.66 and 1.67 Å (132° apart) and 2 Ba at 3.49 Å. O2 has 1 Si at 1.63 Å, 1 Ti at 1.98 Å (Si–O–Ti 137°) and 1 Ba at 2.83 Å. The shortest Si–Si distance is 3.05 Å, Ti–Si 3.37 Å, Ba–Si 3.82 Å and Ba–Ti 3.91 Å.", "Formation energy: −2.788 eV per atom, from bcc Ba (space group Im-3m), hcp Ti (space group P6_3/mmc), Si (space group Fd-3m) and O₂ molecules.", "Magnetism: no moments survive from a start with parallel spins.", "Band gap (revPBE): 3.07 eV, indirect, from M to Γ. The least direct gap is 3.09 eV, at M."]}, "run_times": {"this_calculation": ["revPBE single point, 2 runs (28 atoms): 17 s (48 k-points, spin-polarised) and 20 s (144 k-points) on 4 vCPUs (AMD EPYC).", "revPBE relaxation (28 atoms, 48 k-points, 7 steps): 18 s on 4 vCPUs (AMD EPYC).", "revPBE single point with band energies (28 atoms, 48 k-points, bands at 33 k-points): 11 s on 16 vCPUs (AMD EPYC).", "revPBE single point with band energies (28 atoms, 48 k-points, bands at 11 k-points): 13 s on 4 vCPUs (AMD EPYC).", "Together these used 7.5 vCPU-minutes."]}}